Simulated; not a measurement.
{"formula": "BiSBr", "space_group": "Pnma", "property": "relaxed structure and ground state", "method": {"name": "PBE+D3", "program": "dft", "in_general": "The crystal is relaxed with density functional theory in a plane-wave PAW code, using PBE+D3, with spin. That is PBE, a GGA functional, with the D3(BJ) correction for dispersion forces. DFT starts from a learned potential's guess (PET-MAD or PET-OMat) where that lies near the starting structure, and from the starting structure too where the guess goes far. A few collinear magnetic orders are tried wherever a moment survives, and the relaxation keeps the starting symmetry unless such an order lowers it. All this is at 0 K, for perfectly ordered crystals, without zero-point energy, spin–orbit coupling or a Hubbard U.", "caveats": ["Spin–orbit coupling, which is left out, may narrow this gap. In our tests on 266 insulators with bismuth, pooled over methods from PBE and r²SCAN to hybrids and G₀W₀, it took 0.45 eV off the gap in the median, and up to 1.7."]}, "values": {"volume_Å3_per_atom": 26.81, "density_g_per_cm3": 6.63, "formation_energy_eV_per_atom": -0.597, "band_gap_eV": 1.9, "least_direct_gap_eV": 1.98, "magnetic_order": "none"}, "structure": {"cell": {"a": 8.167, "b": 4.056, "c": 9.711}, "sites": [["Bi", "4c", 0.1418, 0.25, 0.1324], ["S", "4c", 0.3332, 0.25, 0.4453], ["Br", "4c", 0.0097, 0.25, 0.6715]], "relaxed_in": "PBE+D3", "starting_structure": "a calculated one from the Materials Project", "before_relaxation": {"space_group": "Pnma", "cell": {"a": 8.39, "b": 4.085, "c": 10.011}, "sites": [["Bi", "4c", 0.128, 0.25, 0.1326], ["S", "4c", 0.3347, 0.25, 0.4524], ["Br", "4c", 0.0126, 0.25, 0.6789]]}}, "notes_on_the_results": {"notes": ["Relaxed BiSBr: space group Pnma, 12 atoms in the primitive cell, 26.81 Å³ per atom, 6.63 g/cm³", "Neighbours: Bi has 4 S (1 at 2.63, 2 at 2.73 and 1 at 3.42 Å) and 4 Br (2 at 3.04 and 2 at 3.52 Å) [1 more Br at 4.21 Å]. S has 4 Bi (1 at 2.63, 2 at 2.73 and 1 at 3.42 Å). Br has 4 Bi (2 at 3.04 and 2 at 3.52 Å, the nearest two 84° apart).", "The strongest bonds, judged by their lengths, form chains, and the shortest contact between those is Bi–S at 3.42 Å.", "Formation energy: −0.597 eV per atom, from rhombohedral Bi (space group R-3m), orthorhombic S₈ (space group Fddd) and solid Br₂ (space group Cmce).", "Magnetism: no moments survive from a start with parallel spins.", "Band gap (PBE+D3): 1.90 eV, indirect, from a point near k = (0, 0.19, 0) to a point near k = (0.25, 0, 0.33). The least direct gap is 1.98 eV, at a point near k = (0.25, 0, 0.33). Spin–orbit coupling, which is left out, may narrow this gap. In our tests on 266 insulators with bismuth, pooled over methods from PBE and r²SCAN to hybrids and G₀W₀, it took 0.45 eV off the gap in the median, and up to 1.7. Here k is in the reciprocal axes of the conventional cell."]}, "run_times": {"this_calculation": ["PBE+D3 single point (12 atoms, 36 k-points, spin-polarised): 20 s on 4 vCPUs (Intel Xeon).", "PBE+D3 relaxation (12 atoms, 36 k-points, 12 steps): 67 s on 4 vCPUs (Intel Xeon).", "PBE+D3 relaxation (12 atoms, 126 k-points, 2 steps): 5 s on 16 vCPUs (AMD EPYC).", "PBE+D3 single point with band energies, 2 runs (12 atoms, 36 k-points): 12 s (bands at 28 k-points) and 20 s (bands at 69 k-points) on 4 vCPUs (Intel Xeon).", "s-dftd3, D3 dispersion energies at several volumes (12 atoms): 1 s on 4 vCPUs (AMD EPYC).", "Together these used 9.3 vCPU-minutes."]}}